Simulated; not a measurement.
{"formula": "HfSe2", "space_group": "P-3m1", "property": "a calculation that gave no result", "of": {"calculation": "a search for hops in a learned potential", "settings": {"ion": "Se", "by": "interstitial"}}, "method": {"name": "a search for hops in a learned potential, for the crystal as relaxed in r²SCAN+rVV10", "program": "UPET 0.3.1, and the DFT code"}, "notes": ["The remaining notes are on the crystal's structure and ground state.", "With spin–orbit coupling a gap in r²SCAN+rVV10 is usually too narrow, so it needn't be nearer the real one than the gap without."], "caution": "The crystal's structure or ground state is in some doubt; see the notes after the results.", "structure": {"cell": {"a": 3.752, "c": 6.207}, "sites": [["Hf", "1a", 0, 0, 0], ["Se", "2d", "1/3", "2/3", 0.2511]], "relaxed_in": "r²SCAN+rVV10", "starting_structure": "a calculated one from the Materials Project"}, "ground_state": {"method": "r²SCAN+rVV10", "program": "dft", "energy_above_hull_meV_per_atom": 0, "magnetic_order": "none"}, "notes_on_the_results": {"notes": ["No barrier is given for interstitial Se, since the search in the learned potential failed to reach the saddle of a hop that may decide the barrier, and a second search, in PET-OMat, gave no sound path either. So DFT had no sound path to calculate. The search ran in the learned potential PET-MAD, in a supercell of 54 atoms that repeats every 11.3 Å, with the crystal's lattice held. The interstitial and its saddles were then relaxed again in a cell of 324 atoms (19.5 Å), whose energies are given. The potential has no notion of charge. The interstitial is a pair of Se atoms 2.32 Å apart that share one Se site. Energies are counted from the interstitial's lowest form. The lowest hops are one in which 3 atoms move together, by 3.28, 1.23 and 1.21 Å, with its saddle at 0.43 eV; one in which 3 atoms move together, by 1.43, 1.23 and 1.21 Å, at 0.44 eV; one in which 3 atoms move together, by 3.16, 1.23 and 1.21 Å, at 1.13 eV; one in which 4 atoms move together, by 3.71, 3.04, 1.23 and 1.21 Å, at 1.65 eV; one in which 4 atoms move together, by 3.71, 3.04, 1.21 and 1.21 Å, at 1.65 eV. Of 40 candidate hops, 7 were followed to a saddle. As the potential relaxes them, without DFT, the hops that it followed to a saddle cross the crystal in the ab plane at 0.43 eV, which is at best an upper limit. That figure doesn't count as a value. Halfway along, and roughly relaxed by the potential in the smaller cell, one hop whose saddle wasn't reached lies at 0.20 eV. The search broke down there, so that is no result. The search was then repeated with PET-OMat as the potential. As the potential relaxes them, without DFT, the hops that it followed to a saddle cross the crystal along a, or along a like direction in a separate row at 0.42 eV, which is at best an upper limit. That figure doesn't count as a value. Halfway along, and roughly relaxed by the potential in the smaller cell, one hop whose saddle wasn't reached lies at 0.26 eV. The search broke down there, so that is no result. Its band had its highest image at 12.97 eV when given up, which is no result either. Every barrier, place, length and energy here, but the perfect crystal's, comes from structures that the learned potential relaxed and DFT didn't. Fixed settings of the search for hops, unless a run says otherwise: BFGS relaxes the defect's forms to 0.015 eV/Å or for 150 steps, whichever comes first. A band starts with 5 to 9 images between its ends, and has springs of 1 eV/Å² and the improved tangent. FIRE moves it to 0.3 eV/Å or for 25 steps, and then, with its top image climbing and looser limits for the others, to 0.04 eV/Å or for 80 steps. A band that passes a resting place is split there. A top image that hasn't settled is then moved on its own, by BFGS. A hop is given up if its ends relax to other places, if over 0.12 eV/Å is left on its top image, or if an atom jumps over 2.2 Å between images. In a larger cell BFGS relaxes each form and saddle to 0.01 eV/Å or for 110 steps, with a saddle kept from moving along its band. Any band still running 120 minutes into the search is stopped, and so is any relaxation at 180 minutes. Within one search, any second potential only recalculates the energies, with no atom moved, and its figures aren't given here.", "In hindsight, the atoms don't move in step in the hops whose moves are 3.28, 1.23 and 1.21 Å; and 3.71, 3.04, 1.23 and 1.21 Å; and 3.71, 3.04, 1.21 and 1.21 Å, though they're said to move together. At the top of each path, at least one of them has under a third of the fastest one's pace, for the length of its move.", "The remaining notes are on the crystal's structure and ground state.", "At its size, the gap in r²SCAN+rVV10 is typically 20 to 40% too narrow, by our tests, and can be under half the real one."]}, "run_times": {"this_calculation": ["The learned potential PET-MAD, relaxations and nudged elastic bands for an interstitial's hops (55 atoms, at least 7 paths, minima and saddles relaxed again with 325 atoms): 46 min on 16 vCPUs (AMD EPYC).", "The learned potential PET-OMat, relaxations and nudged elastic bands for an interstitial's hops (55 atoms, at least 4 paths, minima and saddles relaxed again with 325 atoms): 28 min on 16 vCPUs (AMD EPYC).", "Together these used 20 vCPU-hours."]}}